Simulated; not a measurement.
{"material": "amorphous Hf₈₄La₁₆ oxynitride with 49% N", "family": "amorphous high-κ oxides", "design": {"base": "Hf", "second": "La", "second_percent": 16, "third": null, "third_percent": 0, "fourth": null, "fourth_percent": 0, "nitrogen": 49}, "nominal_atomic_percent": {"Hf": 33.04, "La": 6.29, "N": 29.73, "O": 30.94}, "method": "One cell of this glass, which learned potentials quenched from the melt and DFT then relaxed. One cell's values scatter about the glass's. Springs kept the hot anions from pairing. So fast a quench leaves more disorder than a real glass has, and the composition may really crystallise or unmix. VASP then calculated the cells in r²SCAN+rVV10 at one k-point, without spin. A cell counts as relaxed if no force is over 0.15 eV/Å. A learned potential proposes how the ions follow a strain or a field, and directions in which it slides are pinned. That can leave one cell's modulus a fifth too high. The moduli are Voigt's averages, an upper bound. Neighbours are counted within 1.32 times the cation's usual distance to its three nearest anions, and their means are over the cations. The mean bond length averages each kind of bond's median. The formation energy is from the elements' crystals and molecules, whose runs had their own cutoff and k-meshes, with no correction. The electrons' responses are plain r²SCAN's. The spectrum is of independent electrons on a finer mesh, with the empty bands raised by HSE06's shift. Tauc's line is fitted where α is 30,000 to 200,000 per cm, and no gap is given where it ends well below the cells' lowest transitions. The index is at 633 nm, from ε∞ in a finite field, with that spectrum's dispersion.", "check_against_measurements": {"summary": "Against measurements on dense films and bulk glasses of oxides and oxynitrides, this method's mean error, and its root-mean-square error in a change, were: density 1% low and 5% (45 cases); Young's modulus 18% low and 21% (29 cases); index 1% high and 3% (34 cases); dielectric constant κ 3% low and 37% (76 cases); Tauc gap 13% low and 23% (31 cases, and 1 with no value). Over amorphous materials of all sorts, they were 1% high and 2% for 50 bond lengths, and 1% high and 13% for 53 coordination numbers. No formation energy or thermal conductivity was compared.", "properties": {"density": {"bar": "met", "least_change_taken_as_resolved": "12%"}, "Young's modulus": {"bar": "missed, with an error in a change of 21% (23% among films), against a bar of 11% and 64% for predicting no change", "least_change_taken_as_resolved": "26%"}, "refractive index": {"bar": "missed, with an error in a change of 4.1% among films, against a bar of 3.5% and 19% for predicting no change", "least_change_taken_as_resolved": "7%"}, "dielectric constant κ": {"bar": "missed, with an error in a change of 37% (45% among films), against a bar of 15% and 90% for predicting no change", "least_change_taken_as_resolved": "57%"}, "Tauc gap": {"bar": "missed, with an error in a change of 23%, against a bar of 9% and 39% for predicting no change", "least_change_taken_as_resolved": "26%"}, "mean bond length": {"bar": "missed, with an error in a change of 2.7% among films, against a bar of 2% and 22% for predicting no change", "least_change_taken_as_resolved": "4%"}, "mean coordination number": {"bar": "missed, with an error in a change of 13% (15% among films), against a bar of 10% and 69% for predicting no change", "least_change_taken_as_resolved": "17%"}}}, "atoms_in_the_cell": {"Hf": 34, "La": 6, "N": 30, "O": 32}, "density_g_per_cm3": 9.324, "youngs_modulus_gpa": 132.222, "mean_coordination": 5.95, "mean_bond_length_angstrom": 2.204, "formation_energy_ev_per_atom": -2.692, "static_dielectric_constant": 26.948, "refractive_index": 2.463, "tauc_gap_ev": 2.969, "bulk_modulus_gpa": 119.55, "shear_modulus_gpa": 50.249, "electronic_dielectric_constant": 5.663, "hse06_gap_between_levels_at_gamma_ev": 3.071, "failures": [], "structure_from_the_learned_potential": {"cubic_cell_side_angstrom": 11.183, "positions_angstrom": {"Hf": [[4.751, 9.467, 1.679], [5.83, 5.326, 9.215], [6.047, 9.238, 9.978], [7.742, 10.021, 3.653], [9.008, 10.402, 9.991], [9.116, 7.247, 9.124], [6.915, 0.496, 1.249], [8.599, 7.886, 5.428], [9.635, 2.066, 1.416], [4.936, 4.651, 1.898], [6.037, 8.027, 7.143], [2.219, 9.777, 11.018], [9.941, 10.521, 6.924], [6.7, 0.721, 8.388], [4.023, 1.21, 11.077], [5.307, 10.735, 5.832], [3.849, 7.192, 10.694], [10.716, 5.325, 0.43], [0.277, 2.954, 6.488], [6.001, 2.184, 4.604], [5.934, 7.206, 4.032], [1.136, 6.048, 8.686], [7.778, 4.478, 0.846], [7.479, 7.708, 1.198], [1.957, 9.073, 7.813], [2.131, 6.382, 2.416], [0.24, 3.85, 3.401], [9.066, 2.307, 9.539], [2.665, 4.199, 11.069], [8.565, 5.226, 3.831], [0.369, 6.022, 5.699], [3.156, 8.203, 5.174], [2.088, 0.36, 5.709], [10.545, 0.662, 3.992]], "La": [[2.796, 1.601, 2.778], [0.898, 1.389, 9.712], [10.89, 8.585, 3.107], [8.006, 4.131, 6.934], [3.661, 4.932, 5.398], [3.946, 2.553, 7.719]], "N": [[9.695, 4.382, 2.355], [3.347, 9.827, 6.432], [5.951, 9.978, 7.886], [9.443, 9.83, 5.043], [6.066, 1.451, 6.534], [4.922, 0.423, 1.606], [8.808, 0.404, 8.305], [6.884, 5.521, 2.513], [10.326, 4.179, 5.262], [5.382, 7.366, 9.062], [9.93, 0.837, 10.915], [0.114, 1.963, 2.578], [5.97, 4.662, 11.128], [1.647, 5.248, 4.151], [9.505, 3.627, 11.026], [5.545, 7.825, 0.608], [3.899, 0.995, 5.046], [2.168, 0.49, 0.473], [8.96, 0.337, 2.655], [7.065, 0.005, 10.437], [10.121, 6.862, 4.57], [1.806, 7.328, 6.714], [6.871, 9.713, 1.771], [3.464, 5.772, 0.94], [3.825, 2.975, 1.096], [4.713, 7.04, 5.804], [8.063, 8.543, 10.439], [4.147, 9.851, 10.643], [6.61, 9.007, 5.276], [8.024, 7.884, 3.273]], "O": [[10.0, 9.168, 8.561], [1.205, 4.488, 1.509], [4.231, 6.108, 3.371], [2.835, 2.572, 9.79], [0.295, 6.916, 1.644], [4.696, 3.461, 3.729], [3.455, 5.391, 9.501], [0.71, 10.205, 6.737], [10.563, 6.208, 7.591], [1.34, 10.364, 9.311], [4.497, 8.835, 3.612], [1.084, 10.818, 4.0], [7.534, 2.472, 1.5], [0.876, 4.56, 10.089], [5.415, 4.409, 7.429], [7.319, 2.774, 8.798], [10.272, 2.971, 8.149], [10.358, 1.162, 5.957], [1.76, 7.953, 3.75], [7.799, 5.635, 8.802], [1.521, 4.52, 7.111], [7.339, 6.175, 5.367], [1.741, 1.549, 7.359], [4.936, 1.303, 9.244], [6.424, 0.323, 4.078], [2.15, 7.807, 9.538], [7.529, 3.517, 4.676], [8.064, 7.846, 7.384], [1.367, 2.328, 4.841], [2.784, 8.342, 1.206], [8.785, 6.244, 0.394], [10.86, 6.739, 10.042]]}}, "structure_relaxed_by_dft": {"cubic_cell_side_angstrom": 11.174, "positions_angstrom": {"Hf": [[4.728, 9.47, 1.694], [5.823, 5.278, 9.165], [6.032, 9.253, 9.973], [7.736, 9.992, 3.639], [8.994, 10.414, 9.979], [9.087, 7.23, 9.15], [6.918, 0.502, 1.251], [8.611, 7.898, 5.456], [9.622, 2.065, 1.435], [4.917, 4.638, 1.894], [6.024, 7.988, 7.146], [2.197, 9.699, 11.03], [9.951, 10.509, 6.953], [6.683, 0.748, 8.372], [3.998, 1.135, 11.061], [5.315, 10.712, 5.825], [3.888, 7.121, 10.671], [10.712, 5.324, 0.403], [0.298, 2.986, 6.496], [5.996, 2.17, 4.588], [5.941, 7.17, 4.026], [1.124, 6.061, 8.664], [7.766, 4.48, 0.831], [7.459, 7.682, 1.183], [2.019, 9.063, 7.817], [2.131, 6.388, 2.391], [0.234, 3.877, 3.403], [9.057, 2.341, 9.523], [2.655, 4.162, 11.054], [8.575, 5.287, 3.801], [0.369, 6.055, 5.691], [3.151, 8.195, 5.139], [2.069, 0.374, 5.724], [10.507, 0.638, 4.021]], "La": [[2.787, 1.62, 2.798], [0.885, 1.319, 9.72], [10.868, 8.583, 3.07], [7.993, 4.101, 6.863], [3.646, 4.912, 5.384], [3.915, 2.569, 7.742]], "N": [[9.691, 4.405, 2.336], [3.363, 9.819, 6.399], [5.952, 9.974, 7.869], [9.449, 9.84, 5.052], [6.08, 1.475, 6.523], [4.93, 0.429, 1.62], [8.81, 0.436, 8.305], [6.877, 5.551, 2.486], [10.316, 4.206, 5.267], [5.386, 7.345, 9.054], [9.894, 0.844, 10.925], [0.077, 1.969, 2.644], [5.954, 4.714, 11.111], [1.657, 5.281, 4.151], [9.504, 3.62, 11.03], [5.518, 7.832, 0.616], [3.901, 1.023, 5.074], [2.119, 0.425, 0.505], [8.938, 0.328, 2.657], [7.033, 0.003, 10.417], [10.114, 6.876, 4.546], [1.82, 7.336, 6.728], [6.852, 9.696, 1.772], [3.448, 5.735, 0.922], [3.827, 2.947, 1.088], [4.714, 7.024, 5.772], [8.051, 8.55, 10.453], [4.129, 9.886, 10.632], [6.616, 8.972, 5.255], [8.057, 7.847, 3.27]], "O": [[9.973, 9.161, 8.573], [1.208, 4.484, 1.518], [4.225, 6.114, 3.345], [2.801, 2.505, 9.814], [0.297, 6.926, 1.606], [4.691, 3.463, 3.711], [3.526, 5.306, 9.481], [0.739, 10.189, 6.773], [10.557, 6.247, 7.567], [1.308, 10.294, 9.332], [4.488, 8.844, 3.622], [1.094, 10.837, 4.015], [7.523, 2.486, 1.507], [0.879, 4.574, 10.077], [5.407, 4.391, 7.357], [7.295, 2.803, 8.81], [10.239, 3.001, 8.115], [10.454, 1.139, 5.986], [1.734, 7.951, 3.743], [7.784, 5.628, 8.747], [1.533, 4.541, 7.114], [7.348, 6.17, 5.377], [1.735, 1.563, 7.38], [4.92, 1.305, 9.237], [6.419, 0.301, 4.094], [2.189, 7.772, 9.543], [7.512, 3.521, 4.631], [8.054, 7.851, 7.401], [1.423, 2.402, 4.857], [2.806, 8.299, 1.236], [8.768, 6.234, 0.31], [10.859, 6.744, 10.024]]}}, "run_times": ["melt and quench on the learned potential PET-MAD-S 1.6 (with VASP's single points, to correct its pressure), 6 runs (99 to 104 atoms): 9,704 to 12,654 s each on 4 vCPUs (AMD EPYC).", "r²SCAN+rVV10 relaxation in VASP, 6 runs (99 to 104 atoms): 1,315 to 2,783 s each on 16 vCPUs (AMD EPYC).", "r²SCAN response to a field in VASP, 4 runs (99 to 104 atoms): 1,594 to 4,060 s each on 16 vCPUs (AMD EPYC, Intel Xeon).", "r²SCAN+rVV10 force constants in VASP, 4 runs (99 to 104 atoms): 678 to 1,474 s each on 16 vCPUs (AMD EPYC, Intel Xeon).", "r²SCAN+rVV10 elastic constants in VASP, 6 runs (99 to 104 atoms): 1,087 to 4,432 s each on 16 vCPUs (AMD EPYC, Intel Xeon).", "HSE06 levels in VASP, 4 runs (99 to 104 atoms): 518 to 917 s each on 16 vCPUs (AMD EPYC).", "r²SCAN optical spectrum in VASP, 4 runs (99 to 104 atoms): 1,206 to 1,908 s each on 16 vCPUs (AMD EPYC)."]}